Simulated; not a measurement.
{"compound": "Ba(hmds)2(tmeda)", "formula": "C18H52BaN4Si4", "g_per_mol": 574.3, "ligands_with_charges_guessed_from_their_bond_lengths": {"hmds": "C[Si](C)(C)[N-][Si](C)(C)C, bound by 1 N in the start", "tmeda": "CN(C)CCN(C)C, bound by 2 N in the start"}, "crystal": "This packing is hypothetical. The start is the measured structure of Sr(hmds)2(tmeda) (at 133 K, Schüler et al., 2019, doi:10.1039/c9dt01426h; COD 7701556), with its Sr replaced by Ba. A real crystal of the compound, if there is one, may pack or join in another way, which would probably make it less volatile. As it's used here, it's in C2/c and is made of molecules, with 2 C18H52BaN4Si4 in a primitive cell.", "method": "Plane-wave PAW DFT in VASP 6.6.1, at 520 eV, without spin–orbit coupling. rev-vdW-DF2 relaxed the crystal, with its cell and in its starting symmetry unless a mode at Γ proved clearly unstable, and the free molecule. r²SCAN-D4, r²SCAN+rVV10 and, in all but the dearest crystals, PBE0-D4 are single points on those structures. The compound is taken to stay this crystal and to evaporate whole: melting, other crystal forms, the loss of a ligand and decomposition weren't calculated, so a value doesn't show that it can be sublimed. Each molecule is in a cube that keeps it over 9 Å from its images, with a dipole correction. The crystal's k-mesh is 2×2×1 for its energies, in a primitive cell of 8.6×9.8×20.6 Å, and repeats over at least 10.5 Å for its relaxation. PBE0's exact exchange is cut off at 7 Å in both phases. No larger or smaller molecule was tried in the vapour. Its vibrations weren't calculated, so it has no vapour pressure, and the crystal's stability is untested.", "known_errors": ["In a check against measurements, rev-vdW-DF2 met our marks for enthalpies and temperatures, but missed our mark for changes between like compounds. They're mostly halides, carbonyls, cyclopentadienyls and β-diketonates, with no amide or alkoxide. Some vibrations, single points and gases' shapes were redone after its first scores.", "On 69 measured crystals the enthalpy's mean error was 13% in rev-vdW-DF2, 13% in r²SCAN-D4, 19% in r²SCAN+rVV10 and 11% in PBE0-D4, with biases of +8%, +3%, +17% and +3%. Part of that is the measurements', as two of one compound differ by 13% on average, in the 39 that have several. In rev-vdW-DF2 the change between 92 like pairs was off by 14 kJ/mol (81% of its mean size), with the right sign in 40 of the 53 changes of 10 kJ/mol or more.", "On 29, the kelvins at which a measured pressure is reached were off by 8%, 12%, 8% and 12%, in that order of methods, and the pressures by a mean 1.0, 1.6, 1.0 and 1.7 powers of ten. For the 16 metal-organics, hypothetical packings included, log10 of the calculated pressure over the measured one averaged +1.2, +1.9, +0.1 and +2.4, and 9 M(acac)3's entropies of sublimation were 12 to 20% too high, which r²SCAN+rVV10's high enthalpies offset.", "Hypothetical packings were off by 24% in 25 enthalpies and 15% in 6 temperatures, in rev-vdW-DF2. The worst temperature, ZrBr4's, was off by -44%.", "A second DFT program, our DFT code, repeated 44 early crystals' static energies on the same structures. It differed by a mean 1.5% in r²SCAN+rVV10, but was always lower in rev-vdW-DF2: by 4 to 7% for compounds with carbon, and by up to 18% for halides.", "In small crystals, 680 eV (six tested) or finer grids (five) moved the static energies by 0.6% at most. Another 3 Å on the least vacuum and the mesh's least repeat (eleven) moved them by up to 0.3%, or 2% in SbI3. A larger cell for the vibrations moved six crystals' entropies by up to 1.6%, and their lowest optical modes by up to 7%, but in 39 whose first cell had forces of over 0.04 eV/Å it moved the entropy by up to 6%, and in 17 of those a low mode by 10 to 58%. ", "For a random 30 early molecules of over 35 atoms, a longer search of the gas's shapes, from another seed, gained at most 0.6 kJ/mol (0.3% of the static energy). "], "spin": {"net_unpaired_electrons": "0", "about": "No other spin of the crystal's own molecule was calculated."}, "sublimation": [{"change": "Ba(hmds)2(tmeda), crystal → Ba(hmds)2(tmeda), gas", "static_energy_kJ_per_mol": {"rev-vdW-DF2": 163.2, "r²SCAN-D4": 145.9, "r²SCAN+rVV10": 163.4, "PBE0-D4": 143.7, "range": "19.7 kJ/mol, 13% of their mean size"}, "enthalpy_at_298_K_kJ_per_mol_guessed_as_2RT_less": {"rev-vdW-DF2": 158.3, "r²SCAN-D4": 141.0, "r²SCAN+rVV10": 158.5, "PBE0-D4": 138.7, "range": "19.8 kJ/mol, 13% of their mean size"}}], "parts_of_the_first_static_energy_kJ_per_mol": {"parting_the_rigid_molecules_in_rev-vdW-DF2": 170.1, "their_relaxing_in_the_gas_in_rev-vdW-DF2": -6.8, "the_D4_term_of_r²SCAN-D4": 95.4, "the_D4_term_of_PBE0-D4": 148.5}, "in_rev-vdW-DF2": {"mean_bonds_Å": {"relaxed_crystal": {"Ba–N": 2.756}, "gas": {"Ba–N": 2.769}}, "crystal": {"density_g_per_cm3": 1.256, "short_contacts_between_molecules_Å": {"H···H": 2.09, "C···H": 2.91, "C···C": 3.78}, "space_group": "C2/c", "hall_symbol": "-C 2yc", "cell_Å_and_degrees": [8.55, 17.617, 20.556, 90.0, 101.318, 90.0], "fractional_sites": "Ba 0.0000 0.0648 0.7500; Si 0.2513 0.1214 0.9083; Si 0.9053 0.1827 0.8810; N 0.0650 0.1357 0.8635; N 0.6186 0.4245 0.7036; C 0.7888 0.4246 0.7006; C 0.5226 0.4231 0.6358; C 0.5836 0.3584 0.7424; C 0.3672 0.0553 0.8611; C 0.3723 0.2119 0.9233; C 0.2612 0.0739 0.9917; C 0.9274 0.2898 0.8869; C 0.8413 0.1495 0.9594; C 0.7269 0.1659 0.8104; H 0.8239 0.3721 0.6772; H 0.8606 0.4292 0.7511; H 0.8159 0.4733 0.6710; H 0.5449 0.3708 0.6090; H 0.3943 0.4255 0.6366; H 0.5519 0.4728 0.6080; H 0.5988 0.3048 0.7156; H 0.6738 0.3568 0.7887; H 0.8149 0.4977 0.8540; H 0.4892 0.0478 0.8903; H 0.3804 0.0779 0.8123; H 0.3122 0.2538 0.9499; H 0.3838 0.2375 0.8755; H 0.4932 0.2025 0.9526; H 0.2150 0.1114 0.0266; H 0.3851 0.0587 0.0148; H 0.1891 0.0215 0.9865; H 0.0317 0.3067 0.9246; H 0.8214 0.3168 0.9003; H 0.9439 0.3134 0.8389; H 0.8074 0.0890 0.9561; H 0.7388 0.1823 0.9695; H 0.9396 0.1563 0.0025; H 0.6913 0.1054 0.8049; H 0.7473 0.1868 0.7620; H 0.6210 0.1962 0.8204"}, "gas": {"Ba(hmds)2(tmeda)": {"search": "The learned potential OrbMol-v2 relaxed 40 shaken starts, with any groups turned, and no other isomer tried. DFT relaxed the shape that it has in the crystal's start, and the potential's lowest. They ended within 0.3 kJ/mol.", "ligand_atoms_at_bonding_distance": "Ba has 4 N", "dipole_D": 9.25, "structure_Å": "Ba 0.221 -0.299 -0.089; Si -2.895 -1.766 1.161; Si 2.245 2.646 -0.899; Si -3.165 0.498 -0.933; Si 0.854 2.630 1.868; N -2.343 -0.618 0.045; N 1.326 1.995 0.366; N 2.458 -2.089 0.622; N 0.901 -2.461 -1.981; C 2.465 -2.446 2.046; C 3.598 -1.205 0.336; C -0.198 -3.397 -1.712; C 0.838 -2.026 -3.382; C 2.485 -3.304 -0.209; C 2.215 -3.059 -1.693; C -1.380 -2.496 2.074; C -4.029 -1.083 2.512; C -3.787 -3.244 0.381; C 2.155 1.448 -2.387; C 1.641 4.317 -1.545; C 4.088 2.836 -0.503; C -4.076 1.852 0.023; C -4.403 -0.287 -2.131; C -1.877 1.401 -2.017; C -0.324 4.105 1.757; C 2.299 3.135 2.982; C -0.097 1.271 2.815; H 3.386 -2.999 2.329; H 1.592 -3.070 2.284; H 2.419 -1.530 2.656; H 4.566 -1.699 0.569; H 3.608 -0.909 -0.722; H 3.511 -0.287 0.936; H -0.137 -4.297 -2.361; H -1.162 -2.895 -1.887; H -0.184 -3.727 -0.664; H 0.955 -2.878 -4.085; H 1.628 -1.289 -3.586; H -0.139 -1.557 -3.579; H 3.470 -3.816 -0.122; H 1.737 -4.001 0.201; H 2.984 -2.390 -2.110; H 2.328 -4.032 -2.223; H -0.667 -2.987 1.386; H -1.697 -3.271 2.791; H -0.836 -1.732 2.657; H -4.979 -0.724 2.083; H -3.559 -0.232 3.030; H -4.275 -1.849 3.267; H -4.702 -2.918 -0.140; H -4.081 -3.992 1.137; H -3.152 -3.752 -0.365; H 2.547 0.442 -2.146; H 2.766 1.823 -3.224; H 1.125 1.340 -2.775; H 1.748 5.099 -0.775; H 0.575 4.272 -1.823; H 2.211 4.644 -2.432; H 4.537 1.876 -0.196; H 4.238 3.545 0.328; H 4.658 3.211 -1.370; H -4.890 1.427 0.633; H -4.521 2.603 -0.651; H -3.391 2.377 0.709; H -3.921 -1.062 -2.749; H -4.848 0.461 -2.809; H -5.228 -0.771 -1.583; H -1.319 0.709 -2.677; H -1.148 1.995 -1.432; H -2.380 2.117 -2.687; H 0.166 4.969 1.278; H -0.673 4.428 2.752; H -1.211 3.854 1.153; H 2.863 3.973 2.540; H 3.006 2.300 3.119; H 1.955 3.456 3.980; H 0.521 0.371 3.000; H -1.034 0.959 2.315; H -0.396 1.641 3.811"}}}, "run_times": ["r²SCAN single point on a molecule, to choose its spin, in VASP (79 atoms): 74 s on 32 vCPUs (AMD EPYC).", "rev-vdW-DF2 relaxation of a crystal and its cell in VASP (158 atoms): 3,392 s on 16 vCPUs (Intel Xeon).", "single points on a crystal, up to r²SCAN+rVV10, in VASP (158 atoms): 988 s on 16 vCPUs (Intel Xeon).", "single points on a crystal, up to PBE0, in VASP (158 atoms): 11,187 s on 16 vCPUs (Intel Xeon).", "rev-vdW-DF2 single point on a molecule in its crystal's shape, in VASP (79 atoms): 184 s on 32 vCPUs (AMD EPYC).", "a search of a molecule's shapes, with the learned potential OrbMol-v2 (79 atoms): 409 s on 8 vCPUs (AMD EPYC).", "rev-vdW-DF2 relaxation of a molecule in VASP, 2 runs (79 atoms): 1,321 to 1,696 s each on 32 vCPUs (Intel Xeon).", "single points on a molecule, up to r²SCAN+rVV10, in VASP (79 atoms): 500 s on 32 vCPUs (Intel Xeon).", "single points on a molecule, up to PBE0, in VASP (79 atoms): 367 s on 32 vCPUs (AMD EPYC)."]}